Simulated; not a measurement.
{"formula": "NpPd5Al2", "space_group": "I4/mmm", "property": "electric field gradients and quadrupole couplings", "method": {"name": "r²SCAN", "program": "our DFT code", "known_error": "In our tests on 74 crystals, none a known magnet or with a U, 83 quadrupole couplings lay typically 10% from the measured ones, but small ones can be far off, and in four salts with nearly degenerate d orbitals Fe's Mössbauer splittings were mostly 1.6 to 3 times too large."}, "notes": ["The gradients are for atoms at rest. Vzz is the tensor's principal value of largest size. A coupling is the size of eQVzz/h, for the isotope's tabulated quadrupole moment Q (Stone, IAEA, INDC(NDS)-0833, 2021). A site's number counts its element's sites in the structure's order.", "Spin–orbit coupling is left out, which can move the gradients at and beside Np. In our tests it moved some heavy elements' by next to nothing, and Bi's in Bi₂Se₃ by over half.", "The gradients are those of the magnetic state, whose order, uneven filling of the orbitals or slight distortion can give a site a gradient or an asymmetry that the structure's symmetry forbids. Where it makes a site's atoms differ, the largest is given. An NQR line leaves out the hyperfine field of that order, which would split it.", "The remaining notes are on the crystal's structure and ground state.", "A partly filled 5f shell has several states in r²SCAN, and a calculation can end in one that is up to 0.1 eV per atom above the lowest, with another gap and another ranking of the magnetic orders. In our tests, r²SCAN's volumes for metals with moments on uranium, plutonium or americium ran from 6% too small to 15% too large.", "The ground state's moments on neptunium are the spins alone, without the orbital moments that spin–orbit coupling brings. The real moments on neptunium, and their order, may be quite different, and in many such metals they vanish.", "DFT can miss strong correlation in the 5f bands of neptunium, so the real states at the Fermi level may be quite different.", "r²SCAN can give a metal moments that are too large, or that the real one lacks, and can choose the wrong order."], "caution": "Some of these results are doubtful; see the notes after them.", "structure": {"cell": {"a": 4.151, "c": 14.994}, "sites": [["Np", "2a", 0, 0, 0], ["Pd", "2b", 0, 0, 0.5], ["Pd", "8g", 0, 0.5, 0.1467], ["Al", "4e", 0, 0, 0.2534]], "relaxed_in": "r²SCAN", "starting_structure": "a calculated one from the Materials Project"}, "values": {"sites": {"Np": {"Vzz_1e21_V_per_m2": null}, "Pd1": {"Vzz_1e21_V_per_m2": -14.3, "asymmetry": 0.07, "isotope": "105Pd", "quadrupole_coupling_size_MHz": 228, "highest_NQR_line_MHz": 68.2}, "Pd2": {"Vzz_1e21_V_per_m2": -4.3, "asymmetry": 0.31, "isotope": "105Pd", "quadrupole_coupling_size_MHz": 68.6, "highest_NQR_line_MHz": 20.2}, "Al": {"Vzz_1e21_V_per_m2": -0.49, "asymmetry": 0.03, "Vzz_axis": "along c", "isotope": "27Al", "quadrupole_coupling_size_MHz": 1.74, "highest_NQR_line_MHz": 0.522}}}, "ground_state": {"method": "r²SCAN", "program": "our DFT code", "energy_above_hull_meV_per_atom": 0, "magnetic_order": "antiferromagnetic"}, "notes_on_the_results": {"notes": ["In 10²¹ V/m², Vzz comes out as −12.6 (asymmetry 0.02) at Np. That isn't given as a value, since the f shell may be partly filled, and this calculation can't be relied on for which of its orbitals are filled.", "By Löwdin's projections, Al's p orbital along the axis of Vzz holds 0.83 electrons, and the two across it 0.72 each on average. These counts move charge from anions to cations, so they compare only between sites with like neighbours, and to about 0.03 electron. In our tests an imbalance of under 0.2 electron followed the gradient poorly.", "The gradient at Pd1 and Pd2 is what is left of large parts that cancel. In our repeats of gradients over 0.3 × 10²¹ V/m² that passed our other checks, our DFT code's and VASP's sizes differed by over a quarter at 3 of 36 sites of Pd and 12 of 55 of Pt.", "At Pd1 and Pd2, a coarser mesh of k-points may change the gradient by up to a quarter, or by 0.04 × 10²¹ V/m² where it is small.", "The remaining notes are on the crystal's structure and ground state.", "Spin–orbit coupling takes the ground state's density of states at the Fermi level from 0.30 to 0.39 per eV per atom."]}, "run_times": {"this_property": ["Our DFT code, r²SCAN single point with electric field gradients (16 atoms, 768 k-points, spin-polarised): 12 min on 32 vCPUs (Intel Xeon).", "Our DFT code, r²SCAN single point with electric field gradients (16 atoms, 400 k-points, spin-polarised): 6.8 min on 16 vCPUs (AMD EPYC).", "Our DFT code, r²SCAN single point (16 atoms, 400 k-points, spin-polarised): 5.8 min on 16 vCPUs (AMD EPYC).", "Together these used 9.7 vCPU-hours."]}}